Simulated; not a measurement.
{"formula": "TlCd2PaO6", "space_group": "R3", "property": "effective masses", "method": {"name": "r²SCAN without spin–orbit coupling or phonons, as the bare bands' conductivity masses, averaged over each edge's carriers at 300 K", "program": "The DFT code and BoltzTraP2 26.3.1", "known_error": "We have no test on f bands, whose masses depend strongly on the functional."}, "notes": ["A carrier's mass is the harmonic mean over directions.", "The distance to the next band is the least at one k-point, among the states within 0.1 eV of the edge.", "In reality an actinide's 5f bands are much changed by spin–orbit coupling and by correlation, which are left out, so the figures for any edge that is made of them are only a rough guide.", "Coordinates of k are in the reciprocal axes of the conventional cell.", "The remaining notes are on the crystal's structure and ground state.", "Few compounds of Pa have been made, so a missing competing phase is likelier than usual.", "Where empty 5f levels set the gap, that in r²SCAN can be far narrower than a hybrid functional's, and we haven't tested it against measurement.", "With spin–orbit coupling a gap in r²SCAN is usually too narrow, so it needn't be nearer the real one than the gap without."], "values": {"electron_mass_mₑ": 0.55, "electron_masses_by_direction_mₑ": {"in the ab plane": 0.52, "along c": 0.61}, "electron_density_of_states_mass_mₑ": 0.54, "effective_density_of_conduction_states_at_300_K_per_cm3": 9.8e+18, "conduction_bottom_at": "Γ", "distance_to_the_next_conduction_band_eV": 1.26, "hole_mass_mₑ": 1.4, "hole_masses_by_direction_mₑ": {"in the ab plane": 1.5, "along c": 1.2}, "hole_density_of_states_mass_mₑ": 4.0, "effective_density_of_valence_states_at_300_K_per_cm3": 2e+20, "valence_top_at": "zone-boundary point k = (0.5, 0, 0.5)", "distance_to_the_next_valence_band_eV": 0.25}, "structure": {"cell": {"a": 5.743, "c": 15.159}, "sites": [["Tl", "3a", 0, 0, 0], ["Cd", "3a", 0, 0, 0.2177], ["Cd", "3a", 0, 0, 0.7199], ["Pa", "3a", 0, 0, 0.5033], ["O", "9b", 0.0159, 0.6411, 0.7673], ["O", "9b", 0.0186, 0.3013, 0.5978]], "relaxed_in": "r²SCAN", "starting_structure": "a calculated one from the Alexandria database"}, "ground_state": {"method": "r²SCAN", "program": "dft", "energy_above_hull_meV_per_atom": 58, "magnetic_order": "none"}, "run_times": {"this_property": ["r²SCAN single point with band energies (10 atoms, 4×4×4 k-mesh, bands at 60 k-points): 24 s on 4 vCPUs (Intel Xeon).", "r²SCAN single point with band energies, 4 runs (10 atoms, 4×4×4 k-mesh): from 9 s (bands at 268 k-points) to 18 s (bands at 320 k-points) on 16 vCPUs, summing to 49 s.", "BoltzTraP2, band interpolation and Boltzmann transport (10 atoms, 4 bands, 584 irreducible k-points): 5 s on 4 vCPUs (AMD EPYC).", "Together these used 15 vCPU-minutes."]}}